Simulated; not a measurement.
{"formula": "Y2VRu3", "space_group": "Cmmm", "property": "electric field gradients and quadrupole couplings", "method": {"name": "r²SCAN", "program": "dft", "known_error": "In our tests on 74 crystals, 83 quadrupole couplings of various elements lay typically 10% from the measured ones, and within 25% four times in five, though small ones can be far off."}, "notes": ["The gradients are for atoms at rest. Vzz is the tensor's principal value of largest size. A coupling is the size of eQVzz/h, for the isotope's tabulated quadrupole moment Q (Stone, IAEA, INDC(NDS)-0833, 2021). A site's number counts its element's sites in the structure's order."], "caution": "The crystal's structure or ground state is in some doubt; see the notes after the results.", "structure": {"cell": {"a": 4.576, "b": 13.705, "c": 6.669}, "sites": [["Y", "2a", 0, 0, 0], ["Y", "2d", 0, 0, 0.5], ["Y", "4i", 0, 0.3344, 0], ["V", "4j", 0, 0.3279, 0.5], ["Ru", "4l", 0, 0.5, 0.2735], ["Ru", "8n", 0, 0.177, 0.2847]], "relaxed_in": "r²SCAN", "starting_structure": "a guess, made by putting other elements into a known structure and scaling its cell"}, "values": {"sites": {"Y1": {"Vzz_1e21_V_per_m2": 2.68, "asymmetry": 0.64}, "Y2": {"Vzz_1e21_V_per_m2": 4.75, "asymmetry": 0.42}, "Y3": {"Vzz_1e21_V_per_m2": -3.92, "asymmetry": 0.28}, "V": {"Vzz_1e21_V_per_m2": -0.82, "asymmetry": 0.59, "Vzz_axis": "along c", "isotope": "51V", "quadrupole_coupling_size_MHz": 1.03, "highest_NQR_line_MHz": 0.212}, "Ru1": {"Vzz_1e21_V_per_m2": 3.86, "asymmetry": 0.49, "isotope": "101Ru", "quadrupole_coupling_size_MHz": 42.9, "highest_NQR_line_MHz": 12.3}, "Ru2": {"Vzz_1e21_V_per_m2": -3.58, "asymmetry": 0.16, "isotope": "101Ru", "quadrupole_coupling_size_MHz": 39.8, "highest_NQR_line_MHz": 11.9}}}, "ground_state": {"method": "r²SCAN", "program": "dft", "energy_above_hull_meV_per_atom": 103, "magnetic_order": "none"}, "notes_on_the_results": {"notes": ["By Löwdin's projections, V's d orbitals hold 3.69 electrons, and dxy + dx²−y² − (dxz + dyz)/2 − dz² is −0.03, with z along the axis of Vzz. These counts move charge from anions to cations, so they compare only between sites with like neighbours, and to about 0.03 electron. A positive imbalance makes Vzz more positive, but uneven p orbitals, which aren't counted, often outweigh it.", "At Y1, Y2, Y3, Ru1 and Ru2, a coarser mesh of k-points may change the gradient by up to a quarter, or by 0.04 × 10²¹ V/m² where it is small.", "The remaining notes are on the crystal's structure and ground state.", "The crystal lies 103 meV per atom above another structure of this formula, one built by analogy with a form of Y₂NpRu₃, in space group P6_3/mmc."]}, "run_times": {"this_property": ["r²SCAN single point with electric field gradients, 2 runs (12 atoms): 12 s (432 k-points) and 23 s (900 k-points) on 16 vCPUs (Intel Xeon).", "r²SCAN single point (12 atoms, 432 k-points): 23 s on 16 vCPUs (Intel Xeon).", "Together these used 15 vCPU-minutes."]}}